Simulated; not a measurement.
{"material": "amorphous Si₅₆B₂₅Al₁₀Li₉ oxide", "nominal_atomic_percent": {"Al": 3.72, "B": 9.29, "Li": 3.35, "O": 62.83, "Si": 20.82}, "how_its_cells_were_made": "The learned potential PET-MAD-S 1.6 cooled 6 melts of about 98 atoms (starting temperature 4100 to 4500 K) at 110 to 120 K/ps, with its pressure corrected to DFT's, to 45% of their starting temperature, and then to 300 K in a few ps. VASP, in r²SCAN+rVV10 without spin, then relaxed each glass's atoms and volume at 0 K. Springs kept the hot anions from pairing. So fast a quench leaves more disorder than a real glass has, and the composition may really crystallise or unmix.", "cell": "Number 3 of 6. One cell's values scatter about the glass's.", "atoms_in_the_cell": {"Al": 4, "B": 9, "Li": 3, "O": 61, "Si": 20}, "structure": {"method": "A learned potential's quench, last relaxed in r²SCAN+rVV10 by our DFT code.", "cubic_cell_side_angstrom": 11.336, "positions_angstrom": {"Al": [[6.61, 8.79, 2.02], [6.25, 3.51, 7.38], [8.69, 4.49, 8.71], [4.85, 2.57, 0.7]], "B": [[1.51, 3.56, 8.85], [0.95, 1.79, 0.26], [1.23, 4.21, 11.23], [8.85, 7.23, 2.58], [4.03, 0.05, 11.07], [5.55, 10.69, 6.04], [0.52, 0.11, 11.06], [10.93, 3.64, 7.33], [6.69, 2.29, 4.91]], "Li": [[3.32, 4.62, 1.55], [8.14, 6.29, 0.05], [8.64, 1.91, 7.32]], "O": [[2.21, 4.58, 5.74], [1.62, 5.36, 0.55], [0.1, 10.25, 10.66], [8.2, 7.52, 7.49], [0.35, 0.74, 0.97], [4.79, 4.27, 6.74], [4.42, 8.38, 9.72], [7.42, 4.97, 7.45], [5.77, 6.88, 8.08], [1.33, 8.59, 8.98], [6.52, 6.57, 5.58], [3.75, 5.85, 9.41], [10.55, 1.03, 6.01], [6.64, 10.32, 5.31], [6.51, 3.55, 4.41], [10.05, 8.48, 9.29], [6.43, 5.62, 3.0], [3.06, 7.58, 0.45], [2.99, 10.3, 8.04], [5.46, 3.83, 9.17], [0.18, 0.03, 4.09], [1.96, 0.8, 5.9], [10.13, 6.77, 2.33], [0.42, 7.67, 11.19], [8.05, 7.71, 1.57], [10.22, 9.67, 5.82], [9.67, 5.92, 8.94], [4.46, 11.26, 5.4], [1.16, 3.07, 0.67], [0.82, 3.17, 7.76], [3.3, 7.68, 7.51], [0.9, 4.2, 9.92], [0.43, 5.22, 3.82], [0.05, 7.76, 4.48], [1.16, 1.16, 10.35], [4.65, 0.15, 9.82], [6.86, 2.21, 6.27], [6.41, 2.48, 11.3], [10.92, 4.33, 6.15], [1.33, 7.17, 2.31], [9.8, 3.35, 7.99], [4.23, 4.87, 4.19], [7.0, 10.39, 2.56], [4.01, 1.29, 7.53], [6.69, 1.27, 4.02], [5.93, 8.1, 3.46], [8.83, 11.2, 4.22], [4.92, 3.5, 2.17], [3.91, 3.87, 11.21], [3.46, 10.17, 0.07], [8.39, 7.12, 3.87], [2.86, 3.44, 8.82], [10.77, 7.38, 7.0], [0.78, 2.71, 4.49], [5.53, 8.62, 0.7], [5.54, 10.53, 7.41], [7.48, 2.74, 8.69], [1.38, 9.03, 6.37], [3.77, 2.49, 5.15], [4.0, 1.08, 0.58], [7.81, 4.6, 10.32]], "Si": [[7.23, 11.07, 3.97], [0.12, 6.71, 3.27], [3.95, 4.28, 9.65], [0.78, 4.24, 5.05], [6.99, 6.53, 7.1], [5.55, 4.32, 3.39], [1.59, 7.0, 0.74], [9.67, 7.32, 8.19], [4.14, 8.7, 11.28], [6.83, 3.33, 10.05], [10.18, 11.06, 5.01], [3.76, 4.09, 5.53], [4.32, 7.18, 8.66], [0.13, 8.76, 10.02], [4.32, 11.2, 8.28], [11.28, 8.45, 5.91], [6.76, 6.88, 4.01], [0.64, 1.23, 5.12], [3.54, 1.14, 5.98], [2.26, 8.92, 7.71]]}}, "density": {"method": "The volume that VASP's r²SCAN+rVV10 gave after the learned potential's quench.", "known_error": "It was 4% from the measured density (root mean square) in 45 oxide glasses and dense films.", "g_per_cm3": 2.01}, "thermal_conductivity": {"method": "Calculated by the harmonic theory of Allen and Feldman, in r²SCAN+rVV10 without spin, by our plane-wave PAW DFT code. That relaxed the cell's atoms again at its volume, to 0.003 eV/Å, and found its force constants by perturbation theory, at 500 eV and Γ. They were interpolated to 4×4×4 wavevectors, with the long-ranged forces of the Born charges. A mode's diffusivity sums its couplings to the others by the heat flux, and we gave that sum's delta function a Gaussian's standard deviation of 1.6 meV, which is four spacings of the lower half of the modes. The modes have Bose–Einstein statistics, and the structure is frozen at every temperature. Anharmonicity, the long free paths of sound waves, any electrons' heat and a film's interfaces are left out.", "known_error": "It usually reads low, and it failed its check on films. For about 55 bulk oxide glasses at room temperature, it gave a median 0.8 of the measured value, and 0.65 to 1.1 for eight in ten. About a quarter of those were measured as diffusivities, which we multiplied by our own heat capacities. For 19 oxide and nitride films the median was 0.8 too, but that range was 0.5 to 1.6, and it predicted the changes between one laboratory's films no better than assuming none. In–Zn and In–Ga–Zn oxides read 0.45 to 0.75, and no oxide of Hf or Zr could be checked. Other temperatures are nearly unchecked, and the cold values can be much lower still, as Si₃N₄'s was at 100 K.", "at_300_k_w_per_m_k": 0.794, "along_x_y_and_z_at_300_k_w_per_m_k": [0.815, 0.83, 0.737], "by_temperature_w_per_m_k": {"100 K": 0.402, "150 K": 0.553, "200 K": 0.659, "250 K": 0.737, "300 K": 0.794, "400 K": 0.873, "500 K": 0.923, "600 K": 0.956}}, "dielectric_response": {"method": "Perturbation theory in r²SCAN+rVV10 by our DFT code, on a shifted 2×2×2 mesh, with the ions' part from the harmonic modes at Γ. One soft mode can dominate that part in a cell.", "known_error": "These weren't themselves checked against measurements. In 356 oxide cells both constants were a median 2% above those of a method in VASP, whose static constant erred by about 25% against measured oxides. That one was 1.6 to 1.8 times too high for five of nine films with much La or Zr, and only 0.4 to 0.6 of the four highest measured constants, those of Nb₂O₅, SrTa₂O₆, LaLuO₃ and a bismuth borate.", "electronic_dielectric_constant": 2.08, "static_dielectric_constant": 4.18, "mean_born_charges_e": {"Al": 2.63, "B": 2.07, "Li": 1.1, "O": -1.56, "Si": 3.13}}, "run_times": ["r²SCAN+rVV10 relaxation, perturbation theory with a field and Allen–Feldman sums in our DFT code (97 atoms): 402 s on 16 vCPUs (AMD EPYC)."]}